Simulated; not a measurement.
{"formula": "NiF2", "space_group": "P4_2/mnm", "property": "pair of antisites", "of": {"defect": "F and Ni on each other's sites", "charge": 0}, "method": {"name": "r²SCAN+U (U = 2.4 eV on Ni) supercell, relaxed in a fixed cell", "program": "dft", "known_error": "It wasn't checked against measurement; in our tests larger cells changed it by up to 0.52 eV, and may change it by more where the two atoms aren't neighbours or leave their sites."}, "notes": ["DFT relaxed at least one pair, and any others may have been relaxed only by a learned potential (PET-OMat).", "Only the neutral defect was calculated, though in a crystal with a gap a charged one may cost less.", "The remaining notes are on the crystal's structure and ground state.", "In our tests on five chlorides and bromides, the gap in r²SCAN with a U was up to 1.5 eV too narrow. We have tested no fluoride, whose gap may be several eV too narrow.", "r²SCAN+U can choose the wrong magnetic order, or give one to a crystal that really has none."], "caution": "Some of these results are doubtful; see the notes after them.", "values": {"energy_to_exchange_two_nearby_atoms_eV": null}, "structure": {"cell": {"a": 4.663, "c": 3.073}, "sites": [["Ni", "2a", 0, 0, 0], ["F", "4f", 0.303, 0.303, 0]], "relaxed_in": "r²SCAN+U (U = 2.4 eV on Ni)", "starting_structure": "a measured one from the Crystallography Open Database"}, "ground_state": {"method": "r²SCAN+U", "program": "dft", "energy_above_hull_meV_per_atom": 0, "magnetic_order": "antiferromagnetic"}, "notes_on_the_results": {"notes": ["Its energy isn't settled. No pair that was calculated stays exchanged: on relaxing, an atom goes back to its own site."]}, "run_times": {"this_property": ["The learned potential PET-OMat, relaxations of a supercell with an antisite pair, 2 runs (96 atoms, 2 defect positions): 62 to 82 s each on 16 vCPUs.", "r²SCAN+U relaxation in a fixed cell, 7 runs (96 atoms, 4 k-points, spin-polarised): from 53 s (4 steps) to 6.5 min (42 steps) on 16 vCPUs (AMD EPYC), summing to 22 min.", "r²SCAN+U single point, 4 runs (96 atoms, 4 k-points, spin-polarised): 31 to 52 s each on 16 vCPUs (AMD EPYC), summing to 3.0 min.", "r²SCAN+U single point, 2 runs (6 atoms, spin-polarised): 5 s (64 k-points) and 9 s (432 k-points) on 4 vCPUs (AMD EPYC).", "Together these used 7.2 vCPU-hours.", "Its runs, timed or not, include those on the perfect crystal."]}}